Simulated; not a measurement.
{"formula": "CrCo3As4", "space_group": "Pm", "property": "altermagnetism and spin splitting", "method": {"name": "r²SCAN", "program": "dft", "known_error": "Its classing of a given order agreed with a second analysis for all 137 antiferromagnets in our tests, so it is as sure as the calculated order and structure."}, "notes": ["These values belong to the calculated collinear order, which may well not be the real one, and another order would have others.", "The remaining notes are on the crystal's structure and ground state.", "r²SCAN puts the magnetic metals Cr, Fe and Co too low in energy beside many of their compounds, so one that has been made can seem unstable, most of all where that element is among its competing phases.", "r²SCAN can give a metal moments that are too large, or that the real one lacks, and can choose the wrong order."], "caution": "The crystal's structure or ground state is in some doubt; see the notes after the results.", "values": {"is_altermagnet": false, "largest_spin_moment_within_a_sphere_μB": 2.62}, "structure": {"cell": {"a": 5.184, "b": 3.559, "c": 6.132, "beta": 90.39}, "sites": [["Cr", "1a", 0, 0, 0], ["Co", "1a", 0.4997, 0, 0.0488], ["Co", "1b", 0.4927, 0.5, 0.5064], ["Co", "1b", 0.9951, 0.5, 0.5642], ["As", "1a", 0.2217, 0, 0.3695], ["As", "1a", 0.7124, 0, 0.6845], ["As", "1b", 0.2974, 0.5, 0.8537], ["As", "1b", 0.7666, 0.5, 0.2041]], "relaxed_in": "r²SCAN", "starting_structure": "a calculated one, made by putting other elements into a structure from the Materials Project or the Crystallography Open Database and relaxing it with the learned potential PET-OMat"}, "ground_state": {"method": "r²SCAN", "program": "dft", "energy_above_hull_meV_per_atom": 55, "magnetic_order": "antiferromagnetic"}, "notes_on_the_results": {"notes": ["In the calculated order, spins are parallel out to 3.56 Å, and opposed in all of the Co3–Cr pairs at 3.89 Å and in none of the Co1–Co3 pairs at 4.33 Å. That leaves out the Co atoms with smaller moments. An element's sites are numbered as they come in the structure. The real crystal's pattern can be another.", "It isn't an altermagnet, since a translation takes one spin's atoms to the other's, which makes the two spins' bands the same at every k-point. None of the orders that were searched is one.", "The remaining notes are on the crystal's structure and ground state.", "Against the structure on which the magnetic orders were first compared, the lowest one's relaxation strains the crystal by up to 1.9% and shifts atoms by up to 0.07 Å."]}}